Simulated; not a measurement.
{"formula": "NaVO3", "space_group": "C2/c", "property": "relaxed structure and ground state", "method": {"name": "revPBE", "program": "dft", "in_general": "The crystal is relaxed with density functional theory in a plane-wave PAW code, using revPBE, a GGA functional, with spin. DFT starts from a learned potential's guess (PET-MAD or PET-OMat) where that lies near the starting structure, and from the starting structure too where the guess goes far. A few collinear magnetic orders are tried wherever a moment survives, and the relaxation keeps the starting symmetry unless such an order lowers it. All this is at 0 K, for perfectly ordered crystals, without zero-point energy, spin–orbit coupling, a Hubbard U or long-range dispersion forces.", "caveats": ["It was published in Cc, but has C2/c within 0.1 Å."]}, "structure": {"cell": {"a": 11.02, "b": 10.149, "c": 6.018, "beta": 110.24}, "sites": [["Na", "4e", 0, 0.0975, 0.25], ["Na", "4e", 0, 0.7267, 0.25], ["V", "8f", 0.2079, 0.4154, 0.2227], ["O", "8f", 0.131, 0.0976, 0.6728], ["O", "8f", 0.1396, 0.2682, 0.1761], ["O", "8f", 0.1546, 0.4949, 0.9347]], "relaxed_in": "revPBE", "starting_structure": "a measured one from the Crystallography Open Database", "before_relaxation": {"space_group": "Cc", "cell": {"a": 10.494, "b": 9.434, "c": 5.863, "beta": 108.8}, "sites": [["Na", "4a", 0, 0.088, 0], ["Na", "4a", 0, 0.295, 0.5], ["V", "4a", 0.2076, 0.4102, 0.9887], ["V", "4a", 0.2925, 0.0897, 0.5109], ["O", "4a", 0.127, 0.099, 0.414], ["O", "4a", 0.143, 0.252, 0.933], ["O", "4a", 0.147, 0.494, 0.213], ["O", "4a", 0.352, 0.008, 0.292], ["O", "4a", 0.356, 0.247, 0.574], ["O", "4a", 0.373, 0.399, 0.085]]}}, "values": {"volume_Å3_per_atom": 15.79, "density_g_per_cm3": 2.56, "formation_energy_eV_per_atom": -2.247, "band_gap_eV": 3.23, "least_direct_gap_eV": 3.26, "magnetic_order": "none"}, "measured": ["Measured at an unlisted temperature, in space group Cc: a = 10.494 Å, b = 9.434 Å, c = 5.863 Å and β = 108.80° (Ferroelectrics 9, 49, 1975; COD 1536810). The relaxed volume is 14.9% larger. The relaxed crystal is more symmetric than the measured one: its cell's shape differs by strains of up to 3.1%, and its atoms are displaced by up to 0.23 Å."], "notes_on_the_results": {"notes": ["Relaxed NaVO₃: space group C2/c, 20 atoms in the primitive cell, 15.79 Å³ per atom, 2.56 g/cm³", "The crystal began in space group Cc with 20 atoms in the primitive cell, and ended within 0.03 Å of this higher symmetry.", "Neighbours: Na1 has 6 O (2 at 2.45, 2 at 2.46 and 2 at 2.59 Å) [NaO₆ octahedron, angles 80 to 95°]. Na2 has 6 O (2 at 2.44, 2 at 2.49 and 2 at 2.81 Å). V has 4 O (1 at 1.65, 1 at 1.67 and 2 at 1.82 Å) [VO₄ tetrahedron, uneven bonds, angles 105 to 112°]. O1 has 1 V at 1.67 Å and 3 Na (1 at 2.44, 1 at 2.45 and 1 at 2.59 Å). O2 has 1 V at 1.65 Å and 2 Na at 2.46 and 2.49 Å. O3 has 2 V at 1.82 Å (144° apart) and 1 Na at 2.81 Å. The shortest Na–V distance is 3.30 Å, V–V 3.46 Å and Na–Na 3.50 Å.", "DFT ends in this structure both from the starting structure and from a learned potential's guess.", "Formation energy: −2.247 eV per atom, from bcc Na (space group Im-3m), bcc V (space group Im-3m) and O₂ molecules.", "Magnetism: no moments survive from a start with parallel spins.", "Band gap (revPBE): 3.23 eV, indirect, from a point near k = (0.17, 0, −0.33) to the zone-boundary point k = (1, 0, 0). The least direct gap is 3.26 eV, at a point near k = (0.14, 0.48, −0.22). Here k is in the reciprocal axes of the conventional cell."]}, "run_times": {"this_calculation": ["revPBE single point, 2 runs (20 atoms, 36 k-points, spin-polarised): 16 to 17 s each on 4 vCPUs (AMD EPYC).", "revPBE relaxation, 3 runs (20 atoms): from 8 s (24 k-points, 2 steps) to 25 s (36 k-points, 8 steps) on 4 vCPUs (AMD EPYC), summing to 50 s.", "revPBE relaxation (20 atoms, 120 k-points, 2 steps): 8 s on 16 vCPUs (AMD EPYC).", "revPBE single point with band energies (20 atoms, 32 k-points, bands at 80 k-points): 9 s on 16 vCPUs (AMD EPYC).", "revPBE single point with band energies, 2 runs (20 atoms, 32 k-points): 11 s (bands at 30 k-points) and 15 s (bands at 46 k-points) on 4 vCPUs (AMD EPYC).", "Together these used 12 vCPU-minutes."]}}